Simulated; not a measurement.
{"formula": "MoSn2", "space_group": "P6_222", "property": "core-level shift in X-ray photoemission", "of": {"line": "Mo 3d", "reference": "molybdenum, in space group 229"}, "method": {"name": "r²SCAN without spin–orbit coupling, with a core electron lifted to the Fermi level on one atom in a supercell of 54 atoms, and the valence electrons relaxed (ΔSCF). Our own script subtracts the reference crystal's result", "program": "VASP 6.6.1", "known_error": "In our tests on 43 lines of metals it missed the measured shifts by 0.3 eV on average, and Pd's and Pt's in intermetallics were about 0.6 too high."}, "notes": ["The sites of Mo are numbered as the structure lists them, and a value without a site is the mean over its atoms.", "A positive shift is a higher binding energy than the reference's. The initial-state part is from the level's depth in the ground state, and the screening part is positive where the hole is screened less well than in the reference. Satellites, vibrations and surfaces are left out.", "The level's depth is from the crystal's own cell, and the screening part from two runs of the supercell with the same settings, with the hole and without. There the hole's atom is a species of its own, and the others may have softer PAW files.", "The reference was calculated at its measured structure.", "The remaining notes are on the crystal's structure and ground state.", "r²SCAN puts grey tin, the reference for Sn, about 0.1 eV per atom too far below white tin, the metal (against the real difference in Mehl et al., arXiv:2010.07168). So a metal's formation energy can be about 0.1 eV too high for each Sn atom, as our fit to measured intermetallics also finds, with a wide scatter. That changes its energy above the hull only where elemental Sn is a competing phase."], "values": {"binding_energy_from_the_fermi_level_eV": 227.35, "binding_energy_shift_eV": -0.55, "initial_state_part_eV": -0.36, "screening_part_eV": -0.19, "binding_energy_from_the_fermi_level_by_site_eV": {"Mo1": 227.21, "Mo2": 227.48}, "binding_energy_shift_by_site_eV": {"Mo1": -0.69, "Mo2": -0.42}, "initial_state_part_by_site_eV": {"Mo1": -0.48, "Mo2": -0.24}, "screening_part_by_site_eV": {"Mo1": -0.21, "Mo2": -0.18}, "counted_from": "the Fermi level", "reference_counted_from": "the Fermi level"}, "structure": {"cell": {"a": 5.513, "c": 14.241}, "sites": [["Mo", "3a", 0, 0, 0], ["Mo", "3c", 0.5, 0, 0], ["Sn", "6f", 0.5, 0, 0.3968], ["Sn", "6j", 0.1673, 0.3346, 0.5]], "relaxed_in": "r²SCAN", "starting_structure": "a calculated one from the Materials Project"}, "ground_state": {"method": "r²SCAN", "program": "our DFT code", "energy_above_hull_meV_per_atom": 61, "magnetic_order": "none"}, "run_times": {"this_property": ["VASP, r²SCAN ground state with its core levels, 2 runs: 26 s (1 atom, 24×24×24 k-mesh) and 11 min (18 atoms, 324 k-points) on 16 vCPUs (AMD EPYC).", "VASP, r²SCAN ΔSCF core-level binding energy from a ground state and a core-hole run, 3 runs: from 4.3 min (27 atoms, 4×4×4 k-mesh) to 27 min (54 atoms, 48 k-points) on 16 vCPUs (AMD EPYC), summing to 43 min.", "Together these used 14 vCPU-hours.", "Its runs, timed or not, include those on its reference."]}}